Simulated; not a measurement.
{"step": "Ru(C2H5)Cp(CO)2* + O* → Ru(CH3CH)Cp(CO)2* + OH*", "covered_by": "O*, 10 in the cell, or 5.9 a nm²", "abbreviations": {"Cp": "cyclopentadienyl, C5H5"}, "face": "Ru(10-15)", "about": "Part of a network of reactions for the thermal atomic layer deposition of Ru on itself. The slab was cut from the crystal at rev-vdW-DF2's lattice (a = 2.711, c = 4.276 Å), and is 7.2 Å thick, with its lowest 50% of atoms held. It has narrow (0001) terraces, between steps of both close-packed sorts. In rev-vdW-DF2's tests of this slab with Cl, CO and an adatom, a finer k-mesh than the energies' moved an energy of adsorption by up to 0.01 eV (0.6%), a wider cell (where the site was the same) by 0.01 eV (0.6%), and more held layers by 0.13 eV (7.0%), where the percentages are of those energies' mean size.", "method": "Plane-wave PAW DFT in our DFT code. rev-vdW-DF2 made the structures and vibrations, from starts that learned potentials proposed, and r²SCAN+rVV10, optB88-vdW and RPBE are single points on those structures. optB88-vdW is close kin to rev-vdW-DF2, so their agreement shows little. RPBE has no dispersion, so it binds large fragments too weakly, to the slab and to each other. A star marks what is adsorbed. Energies are electronic, with no zero-point energy unless they say so. PET-MAD ran with D3 dispersion. The slab is Ru100, with its lowest 50 atoms held, in a cell of 1.69 nm² by 25 Å, with a dipole correction. Its k-mesh is 2×2 shifted for structures and 2×2 shifted for energies, which are extrapolated from a Gaussian smearing of 0.2 eV. Each energy had a search for lower electronic states. rev-vdW-DF2's also tested for a magnet, and the other methods have spin only where it found one. In a bond or a structure the slab's atoms are marked (s) and the layer's (l), and z is from the slab's highest atom under the layer alone. Atoms count as bonded within 1.22 times the sum of their covalent radii plus 0.1 Å, and hollows of different stacking aren't told apart. Wavenumbers are with the slab held still, so by the reduced mass the stretch of a bond to one of its atoms is too low, by up to about half where that atom is much the lighter. The layer is held still too, so the stretch of a heavy atom's bond to one of its light atoms can be several times too low. The layer's copies are spectators, and whatever the equation names is added to them. Every structure has that same count, which stay whole on the slab but are arranged anew, and its energy is taken against the layer alone, as its own search arranged it, which needn't be the lowest way. What is added can squeeze the spectators into the rest of a small cell, which can cost more than on a wide face at this coverage. Only a metal atom that is added, bare or in a complex, may bond to spectators, and not if one of its ligands is their like. Any other bond to one counts as another species, and so as another step. Whether such a layer would form, or last at a process's temperature, isn't tested here. Each reactant and product is at its lowest found, in a cell of its own with the whole layer. But Ru(C2H5)Cp(CO)2* was sought by landing the free molecule, so a lower form may lie behind a barrier. A path may pass through such a form, and the values still count from the given one.", "the_layer_alone_in_rev-vdW-DF2": {"copies_by_their_bonds": {"O to 3 Ru": 8, "O to 2 Ru": 2}}, "search": "The learned potential PET-MAD began 18 scans and 40 guesses with the bonds half made, tried tops in 96 further arrangements of the spectators, and refined the lowest. DFT tried 2 of its lowest paths, and a lower one may exist. Moves between sites, of the spectators too, are taken to be faster than the step.", "known_errors": ["Against 15 barriers of small molecules on Ru, Rh, Ir and NiAl, derived from measurements (three are those of functionals that match molecular beams, one of them RPBE), the mean absolute error was 0.41 eV (46% of the mean size) in rev-vdW-DF2, 0.50 (55%) in r²SCAN+rVV10, 0.35 (39%) in optB88-vdW and 0.16 (18%) in RPBE. On average rev-vdW-DF2 put the 7 from the gas 0.56 eV (77%) too low, the 5 splittings on the surface 0.29 eV (31%) too low and the 3 recombinations 0.28 eV (22%) too high. In rev-vdW-DF2, 29 differences between them of over 0.2 eV (0.87 on average) were 58% off, and 86% had the right sign. So rev-vdW-DF2 missed our pass mark (0.2 eV and 25%, with differences under 50% off and 85% right in sign). RPBE met it. Trends between faces are barely tested. No measured case had a halogen, a precursor or a large ligand, or was on Mo or a silicide.", "In all 26 whole reactions that were checked against tabulated enthalpies (of metal halides, carbonyls and RuO₄), all four methods put the way from the gaseous precursor to the film too far uphill, by a mean 1.6 to 1.9 eV a molecule (47% to 57% of the mean size). Their spread doesn't show this error, and how it's shared among the steps is unknown.", "That check is of clean faces. Among spectators only two values were checked, water's binding among O on Ru and CO's barrier to burning among O on Rh (with 0.44 of a layer, against the measured 0.5), and the mean absolute error was 0.18 eV (20% of the mean size) in rev-vdW-DF2, 0.33 (37%) in r²SCAN+rVV10, 0.18 (21%) in optB88-vdW and 0.27 (30%) in RPBE. These are too few for a pass.", "A lower arrangement may exist. A fragment that is no step's reactant has seldom had such a start.", "Of 161 random states and tops on covered faces, a search twice as long from another seed found one lower by over 0.1 eV for 29 (18%), by 1.12 eV at most, and only a higher one for 25. It found one for 1 of the 2 that had none.", "In 14 random cases with no spin in the narrower cells, VASP's r²SCAN+rVV10 gave the saddles' heights over their two ends within 0.008 eV of this program's on average (1.0% of their mean size), and 0.04 eV at worst."], "outcome": "The top is a saddle that was converged on DFT's forces, with a negative curvature along its mode. DFT relaxations from its two sides gave the structures before and after it. Those could stop at 0.05 eV/Å, so either may be a shelf and no true minimum.", "top_above_the_reactants_eV": {"covered": {"rev-vdW-DF2": 1.24, "r²SCAN+rVV10": 1.21, "optB88-vdW": 1.4, "RPBE": 1.56, "range": "0.35 eV, 26% of their mean size (0.19 eV without RPBE)"}}, "rise_of_the_top_from_the_clean_face_eV": {"rev-vdW-DF2": 0.33, "r²SCAN+rVV10": 0.35, "optB88-vdW": 0.57, "RPBE": 1.37, "range": "1.04 eV, 159% of their mean size (0.24 eV without RPBE)", "signs": "agree"}, "rates": {"about": "By transition-state theory, at kT/h over the highest in free energy of the top and the two sides, with no tunnelling, diffusion or count of equivalent paths. Where two fragments meet, a constant is per site, and is to be multiplied by both coverages. The adsorbate's atoms vibrate harmonically on a rigid slab, with imaginary modes and those under 50 cm⁻¹ raised to that, which understates the entropy of what is loosely bound. They leave out the layer's own vibrations and the entropy of its arrangements. The products apart have no energy here, so no rise to them is counted.", "°C": [200, 300, 400], "forward": {"rev-vdW-DF2_zero_point_change_to_the_top_eV": -0.18, "rev-vdW-DF2_prefactor_over_the_top_at_300_°C_per_s": "3.8e+12", "log10_rate_constant_per_s": {"rev-vdW-DF2": [1.2, 3.2, 4.7], "r²SCAN+rVV10": [1.5, 3.5, 4.9], "optB88-vdW": [-0.5, 1.8, 3.5], "RPBE": [-2.2, 0.4, 2.3], "range": [3.7, 3.1, 2.6], "range_without_RPBE": [2.0, 1.7, 1.4]}}}, "in_rev-vdW-DF2": {"apart": {"Ru(C2H5)Cp(CO)2*": "Ru to 5 Ru; C to 1 Ru (×3); C to 2 Ru (×2); O to 1 Ru (×2)", "O*": "O to 3 Ru"}, "along_the_path": {"before": {"eV_against_the_top_on_the_structures_mesh": -1.0, "parting_C2–H4_Å": 1.09, "forming_H4–O23_Å": 2.49, "bonded": "Ru to 5 Ru; C to 1 Ru (×3); C to 2 Ru; O to 1 Ru (×2); C to 3 Ru; O to 2 Ru"}, "top": {"eV_against_the_top_on_the_structures_mesh": 0.0, "parting_C2–H4_Å": 1.35, "forming_H4–O23_Å": 1.34, "bonded": "Ru to 5 Ru; C to 1 Ru (×4); C to 2 Ru (×2); O to 1 Ru (×2); O to 2 Ru"}, "after": {"eV_against_the_top_on_the_structures_mesh": -1.19, "parting_C2–H4_Å": 3.08, "forming_H4–O23_Å": 0.98, "bonded": "Ru to 5 Ru; C to 1 Ru (×4); C to 2 Ru (×2); O to 1 Ru (×2); O to 2 Ru"}}, "at_the_top": {"bonds_to_the_slab_Å": {"Ru1–Ru(s)": [2.62, 2.64, 2.65, 2.73, 2.75], "C2–Ru(s)": [2.37], "C9–Ru(s)": [2.33], "C11–Ru(s)": [2.25], "C13–Ru(s)": [2.22], "C19–Ru(s)": [2.1, 2.35], "O20–Ru(s)": [2.23], "C21–Ru(s)": [2.09, 2.27], "O22–Ru(s)": [2.24], "O23–Ru(s)": [1.99, 1.99]}, "own_bonds_Å": {"Ru1–C2": 2.16, "C2–H4": 1.35, "C2–C5": 1.53, "C9–C11": 1.41, "C11–C13": 1.47, "Ru1–C15": 2.33, "C13–C15": 1.47, "Ru1–C17": 2.24, "C9–C17": 1.47, "C15–C17": 1.43, "Ru1–C19": 2.0, "C19–O20": 1.23, "Ru1–C21": 2.01, "C21–O22": 1.23}, "bader_charge_e": -1.47, "bader_charges_e": {"Ru1": 0.5, "C2": -0.42, "C5": 0.03, "C9": -0.1, "C11": -0.11, "C13": -0.11, "C15": -0.11, "C17": -0.1, "C19": 0.52, "O20": -1.08, "C21": 0.52, "O22": -1.08, "O23": -0.82}, "work_function_eV": {"the_layer_alone": 5.87, "with_it": 5.53}, "wavenumbers_cm-1": "1421i 87 107 127 137 143 152 159 185 189 215 219 264 277 282 298 320 322 357 361 384 404 415 421 433 465 487 525 566 584 606 757 761 774 791 804 845 896 912 933 941 970 973 990 999 1039 1055 1125 1233 1238 1264 1274 1310 1347 1357 1397 1416 1429 1514 1541 2926 2964 2984 3061 3070 3082 3112 3114 3125", "to_the_nearest_spectators_Å": ["H12–O(l) 2.31", "C13–O(l) 2.69", "O23–O(l) 2.70"], "structure_Å": "Ru1 0.00 0.00 0.67; C2 -1.68 -0.86 1.72; H3 -2.26 0.01 2.09; H4 -2.81 -1.51 1.39; C5 -1.40 -1.81 2.89; H6 -1.12 -2.82 2.58; H7 -0.59 -1.41 3.53; H8 -2.30 -1.89 3.51; C9 0.93 2.48 2.13; H10 0.43 3.42 2.37; C11 2.31 2.34 1.84; H12 3.04 3.15 1.85; C13 2.67 0.92 1.97; H14 3.67 0.64 2.32; C15 1.47 0.23 2.45; H16 1.51 -0.73 2.96; C17 0.40 1.17 2.53; H18 -0.48 1.06 3.16; C19 0.50 -1.92 0.43; O20 0.45 -3.00 1.00; C21 -1.40 1.41 0.38; O22 -2.29 1.96 1.03; O23 -3.97 -2.17 1.42; Ru(s) -0.69 1.19 -1.57; Ru(s) 0.70 -1.26 -1.55; Ru(s) -2.03 -1.13 -0.60; Ru(s) 1.28 2.29 -0.16; Ru(s) 2.64 -0.05 -0.03; Ru(s) -0.67 -3.50 -0.86; Ru(s) -3.31 1.29 -0.85; Ru(s) -4.59 -0.95 -0.03; Ru(s) -3.25 -3.35 -0.01; O(l) 4.16 3.79 -0.07; O(l) 4.35 -0.79 0.74; O(l) -5.32 0.18 1.33"}}, "notes": ["Some of the clean face's values are from a cell of another width.", "The two faces' tops are bound in unlike ways, so their difference includes a change of path."], "run_times": ["a search for a fragment's layers with the learned potential PET-MAD (140 atoms): 4,876 s on 16 vCPUs (AMD EPYC).", "anneals by molecular dynamics, and relaxations with a learned potential, and not DFT (110 atoms): 48 s on one shared H100.", "relaxations with a learned potential, and not DFT (110 atoms): 1 s on one shared H100.", "rev-vdW-DF2 relaxation of a slab in our DFT code, 5 runs (110 atoms): 116 to 281 s each on 16 vCPUs (AMD EPYC, Intel Xeon).", "rev-vdW-DF2 single point on a slab in our DFT code, with a search for lower electronic states, 4 runs (110 to 133 atoms): 81 to 1,042 s each on 16 vCPUs (AMD EPYC).", "a search for a fragment's poses with the learned potential PET-MAD (122 atoms): 2,779 s on 16 vCPUs (AMD EPYC).", "a search for a step's saddles with the learned potential PET-MAD, 2 runs (123 to 133 atoms): 2,524 to 2,624 s each on 16 vCPUs (AMD EPYC, Intel Xeon).", "a search for a fragment's poses among spectators with the learned potential PET-MAD (132 atoms): 1,595 s on 16 vCPUs (AMD EPYC).", "rev-vdW-DF2 search for a saddle and its ends in our DFT code, with the learned potential PET-MAD choosing the steps (133 atoms): 5,676 s on 16 vCPUs (Intel Xeon).", "r²SCAN+rVV10 single point on a slab in our DFT code, with a search for lower electronic states, 2 runs (110 to 133 atoms): 335 to 638 s each on 16 vCPUs (AMD EPYC, Intel Xeon).", "optB88-vdW single point on a slab in our DFT code, with a search for lower electronic states, 2 runs (110 to 133 atoms): 96 to 129 s each on 16 vCPUs (AMD EPYC).", "RPBE single point on a slab in our DFT code, with a search for lower electronic states, 2 runs (110 to 133 atoms): 61 to 152 s each on 16 vCPUs (AMD EPYC, Intel Xeon).", "rev-vdW-DF2 force constants of an adsorbate by finite differences in our DFT code, 4 runs (133 atoms): 1,359 to 2,091 s each on 16 vCPUs (AMD EPYC, Intel Xeon)."]}